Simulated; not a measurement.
{"fragment": "AlH3", "formula": "AlH3", "face": "RuAl(110)", "about": "Part of a network of reactions for the thermal atomic layer deposition of RuAl on itself. The slab was cut from the crystal at rev-vdW-DF2's lattice (a = 2.993 Å), and is 6.3 Å thick, with its lowest 50% of atoms held and Al and Ru outermost. In rev-vdW-DF2 its surface energy is 42% above that of the lowest face that was tried, (100), at chemical potentials midway between those of the film's equilibria with its two neighbouring solids. In rev-vdW-DF2's tests of this slab with Cl, CO and an adatom, a finer k-mesh than the energies' moved an energy of adsorption by up to 0.007 eV (0.4%), a wider cell (where the site was the same) by 0.01 eV (0.6%), and more held layers by 0.05 eV (2.7%), where the percentages are of those energies' mean size. The clean slab has no moment in rev-vdW-DF2, but r²SCAN+rVV10 has a magnetic state that is 1 meV an atom lower, which isn't used.", "method": "Plane-wave PAW DFT. rev-vdW-DF2 made the structures and vibrations, from starts that learned potentials proposed, and r²SCAN+rVV10, optB88-vdW and RPBE are single points on those structures. optB88-vdW is close kin to rev-vdW-DF2, so their agreement shows little, and RPBE has no dispersion, so it binds large fragments too weakly. A star marks what is adsorbed. Each fragment is alone in its cell on a clean face, where a film that grows is crowded and rough. Energies are electronic, with no zero-point energy unless they say so. The slab is Al32Ru32, with its lowest 32 atoms held, in a cell of 1.01 nm² by 22.5 Å, with a dipole correction. Its k-mesh is 2×2 shifted for structures and 3×3 for energies, which are extrapolated from a Gaussian smearing of 0.2 eV. Each energy had a search for lower electronic states. rev-vdW-DF2's also tested for a magnet, and the other methods have spin only where it found one. Free molecules and solids were relaxed in rev-vdW-DF2 too, in cells and meshes of their own, and each method has one cutoff for them and the slab. Atoms count as bonded within 1.22 times the sum of their covalent radii plus 0.1 Å, and hollows of different stacking aren't told apart. Wavenumbers are with the slab held still, so by the reduced mass the stretch of a bond to one of its atoms is too low, by up to about half where that atom is much the lighter.", "search": "The learned potential PET-MAD relaxed 32 starts, which were made by docking it at random sites. It then tried 16 changes to the lowest. Another learned potential relaxed 96 more starts. DFT relaxed 2 of the proposed structures.", "known_errors": ["Against 9 binding energies of H, O and small molecules on Ru, Rh and Ir, derived from measurements, the mean absolute error was 0.33 eV (29% of the mean size) in rev-vdW-DF2, 0.49 (43%) in r²SCAN+rVV10, 0.33 (29%) in optB88-vdW and 0.29 (25%) in RPBE. In rev-vdW-DF2, all of them were too strong. RPBE's error is mostly that of NH₃ and two alkanes, which it binds too weakly or not at all. In rev-vdW-DF2, 7 differences between them of over 0.2 eV (0.61 on average) were 25% off, and 100% had the right sign. So rev-vdW-DF2 missed our pass mark (0.2 eV and 25%, with differences under 50% off and 85% right in sign). Trends between faces are barely tested. No measured case had a halogen, a precursor or a large ligand, or was on Mo or a compound.", "In all 26 whole reactions that were checked against tabulated enthalpies (of metal halides, carbonyls and RuO₄), all four methods put the way from the gaseous precursor to the film too far uphill, by a mean 1.6 to 1.9 eV a molecule (47% to 57% of the mean size). Their spread doesn't show this error, and how it's shared among the steps is unknown.", "A random 75 early fragments were searched again, about three times as hard and from another seed. In rev-vdW-DF2 that found a state over 0.1 eV lower (3% of a mean formation energy) in 6 of them, by at most 0.8 eV. The larger ones among them had had about 50 to 65 starts on PET-MAD, where later ones have 112."], "first_starts_that_became_something_else_on_PET-MAD": {"AlH* + 2 H*": 6, "AlH2* + H*": 2, "Al* + 3 H*": 1}, "adsorption_energy_eV": {"reaction": "AlH3(g) → AlH3*", "rev-vdW-DF2": -3.89, "r²SCAN+rVV10": -4.38, "optB88-vdW": -3.7, "RPBE": -3.39, "range": "0.99 eV, 26% of their mean size (0.68 eV without RPBE)", "signs": "agree"}, "formation_energy_eV": {"reaction": "Al(solid) + 1.5 H2(g) → AlH3*", "rev-vdW-DF2": -2.51, "r²SCAN+rVV10": -2.83, "optB88-vdW": -2.49, "RPBE": -2.09, "range": "0.74 eV, 30% of their mean size (0.34 eV without RPBE)", "signs": "agree"}, "desorption": {"about": "Whole, by detailed balance with an ideal gas, assuming that every collision sticks with no barrier, on 15 sites a nm². It may react sooner. The adsorbate's atoms vibrate harmonically on a rigid slab, with imaginary modes and those under 50 cm⁻¹ raised to that, which understates the entropy of what is loosely bound.", "°C": [200, 300, 400], "rev-vdW-DF2_zero_point_change_on_adsorbing_eV": 0.05, "free_energy_of_adsorption_at_10_Pa_eV": {"rev-vdW-DF2": [-2.72, -2.49, -2.27], "r²SCAN+rVV10": [-3.21, -2.98, -2.75], "optB88-vdW": [-2.53, -2.3, -2.08], "RPBE": [-2.22, -1.99, -1.76]}, "log10_rate_constant_per_s": {"rev-vdW-DF2": [-24.8, -17.8, -12.9], "r²SCAN+rVV10": [-30.0, -22.1, -16.5], "optB88-vdW": [-22.8, -16.1, -11.4], "RPBE": [-19.5, -13.4, -9.1], "range": [10.5, 8.7, 7.4], "range_without_RPBE": [7.2, 6.0, 5.1]}}, "in_rev-vdW-DF2": {"bonded": "Al to 2 Al and 2 Ru; H to 1 Ru (×2)", "bonds_to_the_slab_Å": {"Al1–Ru(s)": [2.46, 2.46], "Al1–Al(s)": [2.92, 2.92], "H2–Ru(s)": [1.66], "H3–Ru(s)": [1.66]}, "own_bonds_Å": {"Al1–H2": 2.0, "Al1–H3": 2.0, "Al1–H4": 1.58}, "bader_charge_e": 0.56, "bader_charges_e": {"Al1": 1.93, "H2": -0.33, "H3": -0.33, "H4": -0.7}, "work_function_eV": {"clean": 4.91, "with_it": 5.02}, "d_band_centre_of_the_bonded_atoms_when_clean_eV": -0.83, "largest_move_of_a_slab_atom_Å": 0.14, "wavenumbers_cm-1": "111 196 246 247 320 419 507 611 635 1772 1777 1896", "poses_and_their_eV_above_it_on_the_structures_mesh": [["Al to 2 Al and 2 Ru; H to 1 Ru (×2)", 0.0], ["Al to 2 Al and 2 Ru; H to 1 Ru (×2)", 0.79]], "structure_Å": "Al1 0.00 0.00 1.99; H2 1.14 1.62 1.70; H3 -1.13 -1.62 1.70; H4 0.00 0.00 3.58; Al(s) 1.71 -1.21 -0.03; Al(s) -1.72 1.21 -0.03; Ru(s) 0.90 1.28 0.09; Ru(s) -0.91 -1.27 0.09"}, "run_times": ["a search for a fragment's poses with the learned potential PET-MAD (68 atoms): 113 s on 16 vCPUs (AMD EPYC).", "relaxations with a learned potential, and not DFT (68 atoms): 5 s on one shared H100.", "rev-vdW-DF2 relaxation of a slab, 3 runs (64 to 68 atoms): 22 to 74 s each on 16 vCPUs (AMD EPYC, Intel Xeon).", "rev-vdW-DF2 single point on a slab, with a search for lower electronic states, 3 runs (64 to 68 atoms): 40 to 566 s each on 16 vCPUs (Intel Xeon).", "r²SCAN+rVV10 single point on a slab, with a search for lower electronic states, 2 runs (64 to 68 atoms): 60 to 95 s each on 16 vCPUs (AMD EPYC).", "optB88-vdW single point on a slab, with a search for lower electronic states, 2 runs (64 to 68 atoms): 47 to 61 s each on 16 vCPUs (Intel Xeon).", "RPBE single point on a slab, with a search for lower electronic states, 2 runs (64 to 68 atoms): 22 to 58 s each on 16 vCPUs (Intel Xeon).", "rev-vdW-DF2 force constants of an adsorbate by finite differences in the DFT code (68 atoms): 252 s on 16 vCPUs (AMD EPYC)."]}